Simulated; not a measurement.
{"formula": "BiCu2VO6", "space_group": "P-1", "property": "effective masses", "method": {"name": "r²SCAN without spin–orbit coupling or phonons, as the bare bands' conductivity masses, averaged over each edge's carriers at 300 K", "program": "The DFT code and BoltzTraP2 26.3.1"}, "notes": ["A carrier's mass is the harmonic mean over directions.", "The distance to the next band is the least at one k-point, among the states within 0.1 eV of the edge.", "A density-of-states mass is that of one band with both spins which would hold as many carriers.", "Spin–orbit coupling on its heavy atoms can change the masses markedly.", "The moments are held in their order, which a real crystal may have lost at 300 K. Another order, even of nearly the same energy, can halve or double a heavy mass.", "Coordinates of k are in the reciprocal axes of the conventional cell.", "The remaining notes are on the crystal's structure and ground state.", "r²SCAN binds monovalent Cu in oxides too weakly against divalent Cu and the metal, by about 0.1 eV for each Cu atom in our test against measurement. So it makes Cu₂O unstable against CuO and Cu, though the real one is stable.", "r²SCAN can choose the wrong magnetic order, or give one to a crystal that really has none."], "caution": "Some of these results are doubtful; see the notes after them.", "structure": {"cell": {"a": 7.783, "b": 9.009, "c": 12.821, "alpha": 90.64, "beta": 107.66, "gamma": 115.36}, "sites": [["Bi", "2i", 0.0816, 0.0347, 0.1549], ["Bi", "2i", 0.101, 0.7105, 0.4689], ["Bi", "2i", 0.1296, 0.4102, 0.8357], ["Cu", "2i", 0.2343, 0.4668, 0.3617], ["Cu", "2i", 0.238, 0.8208, 0.0251], ["Cu", "2i", 0.2427, 0.1764, 0.7009], ["Cu", "2i", 0.354, 0.8251, 0.2961], ["Cu", "2i", 0.387, 0.5214, 0.6319], ["Cu", "2i", 0.4092, 0.1896, 0.9793], ["V", "2i", 0.2836, 0.8509, 0.7693], ["V", "2i", 0.3132, 0.154, 0.4625], ["V", "2i", 0.3278, 0.4896, 0.1239], ["O", "2i", 0.0351, 0.791, 0.7334], ["O", "2i", 0.0852, 0.3506, 0.0713], ["O", "2i", 0.1351, 0.625, 0.3127], ["O", "2i", 0.158, 0.8159, 0.1563], ["O", "2i", 0.1664, 0.4902, 0.4934], ["O", "2i", 0.1754, 0.1482, 0.5431], ["O", "2i", 0.181, 0.9865, 0.3566], ["O", "2i", 0.1819, 0.0104, 0.0014], ["O", "2i", 0.1832, 0.3625, 0.683], ["O", "2i", 0.201, 0.1895, 0.8444], ["O", "2i", 0.3227, 0.7191, 0.6983], ["O", "2i", 0.3609, 0.6715, 0.0654], ["O", "2i", 0.3773, 0.853, 0.9132], ["O", "2i", 0.3869, 0.3432, 0.4122], ["O", "2i", 0.3957, 0.0513, 0.7319], ["O", "2i", 0.4068, 0.5349, 0.2696], ["O", "2i", 0.471, 0.4119, 0.0932], ["O", "2i", 0.4724, 0.8483, 0.4544]], "relaxed_in": "r²SCAN", "starting_structure": "a calculated one from the Materials Project"}, "values": {"electron_mass_mₑ": 5.2, "electron_masses_by_direction_mₑ": {"at 2° from a": 2.5, "at 2° from [01−1]": 6.5, "at 25° from [111]": 40}, "electron_density_of_states_mass_mₑ": 5.0, "effective_density_of_conduction_states_at_300_K_per_cm3": 2.8e+20, "conduction_bottom_at": "zone-boundary point k = (0.5, −0.5, 0)", "distance_to_the_next_conduction_band_of_its_spin_eV": 0.0, "distance_to_the_conduction_bottom_of_the_other_spin_eV": 0.0, "hole_mass_mₑ": 4.0, "hole_masses_by_direction_mₑ": {"at 7° from a": 2.6, "at 8° from [01−1]": 3.0, "at 19° from [111]": 24}, "hole_density_of_states_mass_mₑ": 3.2, "effective_density_of_valence_states_at_300_K_per_cm3": 1.4e+20, "valence_top_at": "Γ", "distance_to_the_next_valence_band_of_its_spin_eV": 0.0, "distance_to_the_valence_top_of_the_other_spin_eV": 0.03}, "ground_state": {"method": "r²SCAN", "program": "dft", "energy_above_hull_meV_per_atom": 33, "magnetic_order": "ferrimagnetic"}, "notes_on_the_results": {"notes": ["The gap of these bands, 1.18 eV, is well under HSE06's, 3.38, but HSE06 can overstate the gaps of such compounds, so either may be the nearer.", "The remaining notes are on the crystal's structure and ground state.", "The crystal's relaxation moved far from the starting structure.", "The crystal's relaxation began in space group C2/m with 60 atoms in the primitive cell, and didn't keep that symmetry.", "Its opposed Cu moments are equal, as in an antiferromagnet, and it counts as ferrimagnetic only because no symmetry relates their sites.", "Without a U, the gap in r²SCAN of a compound with moments on an open d shell can be several times too narrow."], "on_the_method": {"known_error": "We have no test on magnets or on bands as narrow as its electrons' and holes', whose masses depend strongly on the functional, and whose real carriers often hop as small polarons."}}, "run_times": {"this_property": ["r²SCAN single point with band energies, 8 runs (60 atoms, 60 k-points, spin-polarised): from 2.3 min (bands at 42 k-points) to 6.9 min (bands at 160 k-points) on 16 vCPUs (AMD EPYC), summing to 42 min.", "BoltzTraP2, band interpolation and Boltzmann transport (60 atoms, 28 bands, 403 irreducible k-points): 12 s on 4 vCPUs (AMD EPYC).", "Together these used 11 vCPU-hours."]}}